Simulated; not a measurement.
{"formula": "Ta3Al", "space_group": "Cmcm", "property": "Bader charges", "method": {"name": "r²SCAN, with Bader's analysis of the density", "program": "our DFT code", "known_error": "In our tests on over 100 crystals, our DFT code's and VASP's mean charges of an element differed by 0.01 e in the median, and by about 0.3 e at most, in perchlorates, where our DFT code's match a calculation with all the electrons."}, "notes": ["Sites are numbered by element in the order of the structure's list, and are given only where an element's atoms differ by 0.05 e or more.", "A Bader charge is not an oxidation state: in a salt it's usually smaller, and in an alloy it also counts how the atoms share the space.", "Our own script averages the atoms' charges, and gives any maximum of the density on a bond between two like atoms of a non-metal or metalloid to those atoms.", "Electrons between the atoms, as in an electride, count as an atom's unless the density has a maximum there.", "The values leave out spin–orbit coupling."], "caution": "The crystal's structure or ground state is in some doubt; see the notes after the results.", "structure": {"cell": {"a": 6.216, "b": 9.56, "c": 4.668}, "sites": [["Ta", "4c", 0, 0.1337, 0.25], ["Ta", "8g", 0.2387, 0.3926, 0.25], ["Al", "4c", 0, 0.6579, 0.25]], "relaxed_in": "r²SCAN", "starting_structure": "a calculated one from the Alexandria database"}, "values": {"mean_charges_e": {"Ta": -0.04, "Al": 0.11}, "charges_of_unlike_sites_e": {"Ta1": 0.04, "Ta2": -0.07}, "mean_basin_volumes_Å3": {"Ta": 18.6, "Al": 13.7}}, "ground_state": {"method": "r²SCAN", "program": "our DFT code", "energy_above_hull_meV_per_atom": 38, "magnetic_order": "none"}, "notes_on_the_results": {"notes": ["The remaining notes are on the crystal's structure and ground state.", "Learned potentials relaxed some other structures of this formula and put them higher, and DFT didn't calculate them, so one may still be lower."]}, "run_times": {"this_property": ["Our DFT code, r²SCAN single point with Bader charges (8 atoms, 672 k-points): 41 s on 4 vCPUs (AMD EPYC)."]}}